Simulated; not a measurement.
{"formula": "VW4Cr3", "space_group": "P4/mmm", "property": "Bader charges", "method": {"name": "r²SCAN, with Bader's analysis of the density", "program": "our DFT code", "known_error": "In our tests on over 100 crystals, our DFT code's and VASP's mean charges of an element differed by 0.01 e in the median, and by about 0.3 e at most, in perchlorates, where our DFT code's match a calculation with all the electrons."}, "notes": ["Sites are numbered by element in the order of the structure's list, and are given only where an element's atoms differ by 0.05 e or more.", "A Bader charge is not an oxidation state: in a salt it's usually smaller, and in an alloy it also counts how the atoms share the space.", "Our own script averages the atoms' charges, and gives any maximum of the density on a bond between two like atoms of a non-metal or metalloid to those atoms.", "Electrons between the atoms, as in an electride, count as an atom's unless the density has a maximum there.", "The values leave out spin–orbit coupling.", "The remaining notes are on the crystal's structure and ground state.", "r²SCAN puts the magnetic metals Cr, Fe and Co too low in energy beside many of their compounds, so one that has been made can seem unstable, most of all where that element is among its competing phases."], "values": {"mean_charges_e": {"V": 0.77, "W": -0.37, "Cr": 0.24}, "charges_of_unlike_sites_e": {"W1": -0.49, "W2": -0.26}, "mean_basin_volumes_Å3": {"V": 9.9, "W": 17.1, "Cr": 10.8}}, "structure": {"cell": {"a": 3.022, "c": 12.132}, "sites": [["V", "1a", 0, 0, 0], ["W", "2h", 0.5, 0.5, 0.1285], ["W", "2h", 0.5, 0.5, 0.3762], ["Cr", "1b", 0, 0, 0.5], ["Cr", "2g", 0, 0, 0.2519]], "relaxed_in": "r²SCAN", "starting_structure": "a calculated one from the Alexandria database"}, "ground_state": {"method": "r²SCAN", "program": "our DFT code", "energy_above_hull_meV_per_atom": 132, "magnetic_order": "none"}, "run_times": {"this_property": ["Our DFT code, r²SCAN single point with Bader charges (8 atoms, 768 k-points): 27 s on 4 vCPUs (AMD EPYC)."]}}